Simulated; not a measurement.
{"fragment": "C2", "formula": "C2", "face": "C54-TiSi₂(131)", "about": "Part of a network of reactions for the thermal atomic layer deposition of TiSi2 on itself. The slab was cut from the crystal at rev-vdW-DF2's lattice (a = 4.805, b = 8.267, c = 8.541 Å), and is 7.5 Å thick, with its lowest 50% of atoms held and Si and Ti outermost. In rev-vdW-DF2 its surface energy is 10% above that of the lowest face that was tried, (111), at chemical potentials midway between those of the film's equilibria with its two neighbouring solids. In rev-vdW-DF2's tests of this slab with Cl, CO and an adatom, a finer k-mesh than the energies' moved an energy of adsorption by up to 0.01 eV (0.8%), a wider cell (where the site was the same) by 0.008 eV (0.5%), and more held layers by 0.01 eV (0.7%), where the percentages are of those energies' mean size. By rev-vdW-DF2's static energies this ending would take up more Si even at the film's Si-poor limit, so a lone fragment here binds to a face that would probably be partly covered. The film is taken to be this form of the crystal, though it may grow in another, or be amorphous.", "method": "Plane-wave PAW DFT. rev-vdW-DF2 made the structures and vibrations, from starts that learned potentials proposed, and r²SCAN+rVV10, optB88-vdW and RPBE are single points on those structures. optB88-vdW is close kin to rev-vdW-DF2, so their agreement shows little, and RPBE has no dispersion, so it binds large fragments too weakly. A star marks what is adsorbed. Each fragment is alone in its cell on a clean face, where a film that grows is crowded and rough. Energies are electronic, with no zero-point energy unless they say so. The slab is Ti24Si48, with its lowest 36 atoms held, in a cell of 1.11 nm² by 22.5 Å, with a dipole correction. Its k-mesh is 2×2 shifted for structures and 3×3 shifted for energies, which are extrapolated from a Gaussian smearing of 0.2 eV. Each energy had a search for lower electronic states. rev-vdW-DF2's also tested for a magnet, and the other methods have spin only where it found one. Free molecules and solids were relaxed in rev-vdW-DF2 too, in cells and meshes of their own, and each method has one cutoff for them and the slab. Atoms count as bonded within 1.22 times the sum of their covalent radii plus 0.1 Å, and hollows of different stacking aren't told apart. Wavenumbers are with the slab held still, so by the reduced mass the stretch of a bond to one of its atoms is too low, by up to about half where that atom is much the lighter.", "search": "The learned potential PET-MAD relaxed 40 starts, which were made by docking it at random sites. It then tried 16 changes to the lowest. Another learned potential relaxed 48 more starts. DFT relaxed 2 of the proposed structures.", "known_errors": ["Against 9 binding energies of H, O and small molecules on Ru, Rh and Ir, derived from measurements, the mean absolute error was 0.33 eV (29% of the mean size) in rev-vdW-DF2, 0.49 (43%) in r²SCAN+rVV10, 0.33 (29%) in optB88-vdW and 0.29 (25%) in RPBE. In rev-vdW-DF2, all of them were too strong. RPBE's error is mostly that of NH₃ and two alkanes, which it binds too weakly or not at all. In rev-vdW-DF2, 7 differences between them of over 0.2 eV (0.61 on average) were 25% off, and 100% had the right sign. So rev-vdW-DF2 missed our pass mark (0.2 eV and 25%, with differences under 50% off and 85% right in sign). Trends between faces are barely tested. No measured case had a halogen, a precursor or a large ligand, or was on Mo or a compound.", "No measured case had B, Si, P, a bare cluster or a C–C scission, and the error in an energy of formation grows with each atom.", "A random 75 early fragments were searched again, about three times as hard and from another seed. In rev-vdW-DF2 that found a state over 0.1 eV lower (3% of a mean formation energy) in 6 of them, by at most 0.8 eV. The larger ones among them had had about 50 to 65 starts on PET-MAD, where later ones have 112."], "formation_energy_eV": {"reaction": "2 CH4(g) → C2* + 4 H2(g)", "rev-vdW-DF2": 2.83, "r²SCAN+rVV10": 3.13, "optB88-vdW": 2.84, "RPBE": 3.46, "range": "0.63 eV, 21% of their mean size (0.30 eV without RPBE)", "signs": "agree"}, "formation_energy_per_atom_eV": {"rev-vdW-DF2": 1.41, "r²SCAN+rVV10": 1.57, "optB88-vdW": 1.42, "RPBE": 1.73}, "in_rev-vdW-DF2": {"bonded": "C to 2 Si and 1 Ti (×2)", "bonds_to_the_slab_Å": {"C1–Ti(s)": [2.02], "C1–Si(s)": [2.02, 2.12], "C2–Si(s)": [1.98, 2.13], "C2–Ti(s)": [2.1]}, "own_bonds_Å": {"C1–C2": 1.38}, "bader_charge_e": -2.25, "bader_charges_e": {"C1": -1.12, "C2": -1.14}, "work_function_eV": {"clean": 4.38, "with_it": 4.65}, "d_band_centre_of_the_bonded_atoms_when_clean_eV": 0.95, "largest_move_of_a_slab_atom_Å": 0.15, "wavenumbers_cm-1": "341 367 455 485 535 1254", "poses_and_their_eV_above_it_on_the_structures_mesh": [["C to 2 Si and 1 Ti (×2)", 0.0], ["C to 1 Si and 2 Ti; C to 2 Si and 2 Ti", 0.52]], "structure_Å": "C1 0.00 0.00 0.71; C2 0.96 0.98 0.78; Si(s) 1.37 -0.50 -0.68; Si(s) -1.52 0.69 -0.60; Ti(s) -0.82 -1.68 -0.06; Si(s) 0.31 2.64 -0.07; Ti(s) 2.81 1.51 -0.06"}, "run_times": ["a search for a fragment's poses with the learned potential PET-MAD (74 atoms): 164 s on 16 vCPUs (AMD EPYC).", "relaxations with a learned potential, and not DFT (74 atoms): 5 s on one shared H100.", "rev-vdW-DF2 relaxation of a slab, 3 runs (72 to 74 atoms): 31 to 95 s each on 16 vCPUs (AMD EPYC).", "rev-vdW-DF2 single point on a slab, with a search for lower electronic states, 3 runs (72 to 74 atoms): 17 to 180 s each on 16 vCPUs (AMD EPYC, Intel Xeon).", "r²SCAN+rVV10 single point on a slab, with a search for lower electronic states, 2 runs (72 to 74 atoms): 97 to 168 s each on 16 vCPUs (AMD EPYC, Intel Xeon).", "optB88-vdW single point on a slab, with a search for lower electronic states, 2 runs (72 to 74 atoms): 37 to 41 s each on 16 vCPUs (AMD EPYC).", "RPBE single point on a slab, with a search for lower electronic states, 2 runs (72 to 74 atoms): 38 to 43 s each on 16 vCPUs (Intel Xeon).", "rev-vdW-DF2 force constants of an adsorbate by finite differences in the DFT code (74 atoms): 159 s on 16 vCPUs (Intel Xeon)."]}